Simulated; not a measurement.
{"formula": "Tl8PaSe6", "space_group": "R-3", "property": "magnetic ground state among collinear orders", "method": {"name": "r²SCAN+rVV10", "program": "dft", "known_error": "On compounds of Ce, Yb and the actinides in our tests, it told rightly whether a magnet has a net moment or is an antiferromagnet in 29 of 41, and gave moments to 30 of 43 that have no magnetic order. Its competing phases and elements may have used any of our builds. Put on one zero, their energies agreed within 0.13 meV per atom in nine of ten, but about one magnetic run in fifty ended in another state."}, "notes": ["The moments are spins alone, and a site's is that within a sphere whose radius is about 0.4 of its atom's shortest bond.", "The values with spin–orbit coupling rest on a further run, with no atom moved and the spins started along c. All the others leave it out.", "Few compounds of Pa have been made, so a missing competing phase is likelier than usual.", "A partly filled 5f shell has several states in r²SCAN, and a calculation can end in one that is up to 0.1 eV per atom above the lowest, with another gap and another ranking of the magnetic orders.", "The moments on protactinium are the spins alone, without the orbital moment, which opposes the spin and is usually as large or larger. The real moments on protactinium, and their order, may be quite different, or they may vanish.", "r²SCAN puts the filled 5f levels of protactinium too high and the empty ones too low, so the real gap may be much wider than r²SCAN's.", "The ground state's two gaps alone don't show whether spin–orbit coupling has inverted the bands.", "With spin–orbit coupling a gap in r²SCAN+rVV10 is usually too narrow, unless the bands are inverted, so it needn't be nearer the real one than the gap without."], "caution": "Some of these results are doubtful; see the notes after them.", "values": {"magnetic_order": "ferromagnetic", "kind_of_order_is_decided_in_this_method": false, "net_moment_μB_per_formula_unit": 1.0, "magnetisation_T": 0.024, "site_moments_μB": {"Pa": 0.96}, "with_spin_orbit": {"sizes_of_spin_moments_μB": {"Pa": 0.87}, "net_spin_moment_μB_per_formula_unit": 0.94}, "without_it_on_the_same_k_points": {"sizes_of_spin_moments_μB": {"Pa": 0.96}, "net_spin_moment_μB_per_formula_unit": 1.0}, "list_of_orders": [{"order": "spins opposed in none of the Pa–Pa pairs at 7.68 Å and all at 10.35 Å", "energy_meV_per_magnetic_atom": -0.1}, {"order": "parallel spins", "energy_meV_per_magnetic_atom": 0}, {"order": "spins opposed in 2/3 of the Pa–Pa pairs at 7.68 Å and 1/3 at 10.35 Å", "energy_meV_per_magnetic_atom": 0.2}, {"order": "spins opposed in 2/3 of the Pa–Pa pairs at 7.68 Å and 2/3 at 10.35 Å", "energy_meV_per_magnetic_atom": 0.4}]}, "structure": {"cell": {"a": 7.678, "c": 28.05}, "sites": [["Tl", "6c", 0, 0, 0.3312], ["Tl", "18f", 0.0096, 0.3481, 0.8799], ["Pa", "3a", 0, 0, 0], ["Se", "18f", 0.0121, 0.3052, 0.0618]], "relaxed_in": "r²SCAN+rVV10", "starting_structure": "a calculated one from the Alexandria database"}, "ground_state": {"method": "r²SCAN+rVV10", "program": "dft", "energy_above_hull_meV_per_atom": 22}, "notes_on_the_results": {"notes": ["By their coarse meshes of k-points, the list's energies can be several meV off.", "The magnetic order is undecided, since the lowest states are too close to rank with confidence. One of them has opposed spins and no net moment, and the values are for another. The spins lie 7.7 Å or more apart and hardly couple, so they would be paramagnetic at all but the lowest temperatures.", "No state is clearly lower than this one, of those found from five collinear starts. The list's distances and energies, per Pa, are from rougher runs with fewer k-points, on the structure relaxed from parallel spins. With the full k-points, and relaxed only where that promised a gain, the best other state lies 0.1 meV per Pa lower. That is so slight that parallel spins are shown by convention. The list leaves out the state without moments, which lies at +393."]}}